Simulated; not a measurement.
{"formula": "Pd4Au3Sn2", "space_group": "C2/m", "property": "Mössbauer parameters", "of": {"nucleus": "119Sn"}, "method": {"name": "r²SCAN", "program": "dft", "known_error": "In our tests its isomer shifts missed 27 measured ones by 0.12 mm/s on average, and its splittings were typically a quarter off, and too large for tin(II)."}, "notes": ["The parameters are for atoms at rest. Velocities are for the γ ray of 23.87 keV. The splitting has the sign of eQVzz, for the excited level's tabulated quadrupole moment Q of −132 mb (Stone, IAEA, INDC(NDS)-0833, 2021).", "The isomer shift is against CaSnO₃ or SnO₂, from the density at the nucleus by a straight line that is fitted to the measured shifts of 27 sites. How well it ranks similar crystals hasn't been tested.", "Spin–orbit coupling is left out, which can move the gradients at and beside Au and Sn. In our tests it moved some heavy elements' by next to nothing, and Bi's in Bi₂Se₃ by over half."], "structure": {"cell": {"a": 8.665, "b": 4.155, "c": 8.687, "beta": 102.44}, "sites": [["Pd", "4i", 0.0019, 0, 0.3217], ["Pd", "4i", 0.3301, 0, 0.1119], ["Au", "2a", 0, 0, 0], ["Au", "4i", 0.3392, 0, 0.4494], ["Sn", "4i", 0.3292, 0, 0.7802]], "relaxed_in": "r²SCAN", "starting_structure": "a calculated one from the Alexandria database"}, "values": {"sites": {"Sn": {"isomer_shift_mm_per_s": 1.64, "quadrupole_splitting_mm_per_s": -0.71, "Vzz_1e21_V_per_m2": 7.96, "asymmetry": 0.66, "Vzz_axis": "at 81° to its shortest bond (to Pd)"}}}, "ground_state": {"method": "r²SCAN", "program": "dft", "energy_above_hull_meV_per_atom": 35, "magnetic_order": "none"}, "notes_on_the_results": {"notes": ["By Löwdin's projections, Sn's valence shell holds 1.44 s and 2.77 p electrons, of which the p orbital along the axis of Vzz holds 0.90 electrons, and the two across it 0.94 each on average. These counts move charge from anions to cations, so they compare only between sites with like neighbours, and to about 0.03 electron. In our tests an imbalance of under 0.2 electron followed the gradient poorly. In a few test crystals an s electron was worth about +3.6 mm/s of shift, and a p electron −0.4."]}, "run_times": {"this_property": ["r²SCAN single point with electric field gradients, 2 runs (9 atoms): 21 s (1,296 k-points) and 36 s (2,560 k-points) on 16 vCPUs (AMD EPYC).", "r²SCAN single point (9 atoms, 576 k-points): 17 s on 16 vCPUs (AMD EPYC).", "Together these used 20 vCPU-minutes."]}}